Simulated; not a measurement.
{"formula": "Rh6Zn5Ge", "space_group": "Cmmm", "property": "optical response and colour of a metal", "method": {"name": "r²SCAN", "program": "dft", "known_error": "In our tests on 21 metals, its reflectance near 633 nm missed the measured one by 4 percentage points in the median, but by 19 to 28 in copper, TiN and AuAl₂, and in an earlier test by 38 in VN."}, "notes": ["The spectrum is that of independent particles, without local fields or spin–orbit coupling. The free electrons' damping isn't calculated, but taken as 0.1 eV. The transitions between bands are smeared by 0.1 eV, and their lifetimes, which would smooth peaks and dips, are left out.", "A reflectance is a flat surface's at normal incidence, and the colour is that of its mirror reflection in daylight. They and ε are means over polarisations. The film is free-standing and has that mean ε, and the sunlight is AM1.5G. The sphere is far smaller than the wavelength, and a value for a range is a mean over photon energy.", "The lowest plasmon is taken as the first energy at which ε₁ rises through zero with an ε₂ under 2, or under 5 if that zero is sharp. The strongest peak of energy loss can lie far higher. Over 8 eV ε₁ often grazes zero, so the plasmon can be many eV wide, and another zero could have counted. Its energy hasn't been tested against measurement."], "values": {"unscreened_plasma_energy_of_free_electrons_eV": 5.97, "least_unscreened_plasma_energy_over_polarisations_eV": 5.7, "polarisation_of_plasmon_and_onset": "none, as they are those of the mean ε", "lowest_plasmon_eV": 19.18, "interband_onset_eV": null, "reflectance_percent": {"450 nm": 50, "550 nm": 51, "633 nm": 48, "650 nm": 48}, "permittivity_at_633_nm": {"ε1": 1.5, "ε2": 15}, "interband_ε2": {"0.5 eV": 28, "0.75 eV": 17, "1 eV": 14, "1.25 eV": 13, "1.5 eV": 13, "2 eV": 15, "3 eV": 12, "5 eV": 4.6}, "colour_CIELAB": {"L*": 76, "a*": -2, "b*": 0, "C*": 2}, "sunlight_absorbed_by_an_opaque_piece_percent": 40, "daylight_through_a_10_nm_film_percent": 27, "width_of_hyperbolic_range_eV": 0.0, "absorption_of_a_small_sphere_in_water_um2_per_um3": {"400 to 700 nm": 17, "700 to 1350 nm": 8.1}, "mean_interband_ε2_from_800_to_2500_nm": 16}, "structure": {"cell": {"a": 4.224, "b": 12.67, "c": 5.971}, "sites": [["Rh", "4k", 0, 0, 0.2581], ["Rh", "8n", 0, 0.3374, 0.2521], ["Zn", "2b", 0.5, 0, 0], ["Zn", "4i", 0, 0.1674, 0], ["Zn", "4j", 0, 0.1727, 0.5], ["Ge", "2c", 0.5, 0, 0.5]], "relaxed_in": "r²SCAN", "starting_structure": "a calculated one from the Alexandria database"}, "ground_state": {"method": "r²SCAN", "program": "dft", "energy_above_hull_meV_per_atom": 0, "magnetic_order": "none"}, "notes_on_the_results": {"notes": ["The free electrons' plasma energy is 5.97 eV (6.2 along a, 5.7 along b and 6.0 along c). The mean ε₁ first rises through zero at 1.76 eV, but with an ε₂ of 15 that is too damped to count as a plasmon. The lowest zero that is sharp, or has little loss, is the plasmon at 19.18 eV.", "Up to 8 eV, the mean ε₂ of the transitions between bands has local peaks of 17 at 2.2 eV and 7.6 at 6.1 eV. It is already over 1 at 0.3 eV, the lowest energy that is looked at, so no onset is given. A clear window, in which it stays under 1 just above the plasmon, is looked for only where the plasmon lies under 5 eV.", "Between 0.5 and 5 eV, a small sphere of it in water absorbs with its most prominent peak at 4.36 eV, where its cross-section for each volume is 64 μm² per μm³ and ε is −0.61 + 5.6i. The sphere's plasmon needs ε₁ near −3.5 and a small ε₂.", "From 2.24 eV to 2.37 eV, ε₁ is negative for one polarisation and positive for another, and that is the widest of several such stretches. But to count as hyperbolic it has to be larger in size than ε₂ in both, and no such range is 0.05 eV wide. Within that stretch it comes nearest at 2.30 eV, where ε is −0.32 + 16i along a, 0.53 + 17i along b and −0.51 + 17i along c."]}, "run_times": {"this_property": ["r²SCAN single point with independent-particle optics (12 atoms, 420 k-points, 210-point k-mesh for the optics, 171 bands, k·p interpolation between the k-points): 3.7 min on 4 vCPUs (AMD EPYC)."]}}